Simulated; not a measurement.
{"formula": "LuZrF7", "space_group": "P2_1", "property": "spin–orbit splittings at the band edges", "method": {"name": "r²SCAN with spin–orbit coupling", "program": "dft", "known_error": "In our tests on 11 semiconductors with no atom heavier than tellurium, r²SCAN's split-off energies were typically 5% under the measured ones (in Carrier and Wei, arXiv:cond-mat/0403409), while its gaps are usually too narrow, and its spin splittings have had only one test against measurement (Sakano et al., arXiv:1205.3005)."}, "notes": ["The bands, and so the gap, were made self-consistent with spin–orbit coupling, with no atom moved.", "r²SCAN puts lutetium's filled 4f level too high, so it may form the valence top here or mix into it, where a real crystal's doesn't.", "Coordinates of k are in the reciprocal axes of the conventional cell.", "The remaining notes are on the crystal's structure and ground state.", "r²SCAN puts Lu's filled 4f levels above fluorine's 2p band, so a fluoride's gap can be too narrow in r²SCAN. In our tests two Lu fluorides' gaps lay 1.2 to 1.3 eV under those with Y in place of Lu, against 0.2 to 0.3 in HSE06.", "The gap of a halide in r²SCAN is typically 25 to 35% too narrow, by our tests."], "caution": "Some of these results are doubtful; see the notes after them.", "structure": {"cell": {"a": 5.961, "b": 5.71, "c": 8.135, "beta": 103.2}, "sites": [["Lu", "2a", 0.1502, 0, 0.1864], ["Zr", "2a", 0.3176, 0.9932, 0.7264], ["F", "2a", 0.0317, 0.2875, 0.0157], ["F", "2a", 0.0668, 0.2343, 0.7085], ["F", "2a", 0.1015, 0.7169, 0.711], ["F", "2a", 0.265, -0.0014, 0.4741], ["F", "2a", 0.3647, -0.006, 0.9786], ["F", "2a", 0.4302, 0.2546, 0.2639], ["F", "2a", 0.4267, 0.7329, 0.254]], "relaxed_in": "r²SCAN", "starting_structure": "a calculated one from the Materials Project"}, "values": {"r²SCAN_gap_without_the_coupling_eV": 6.5, "r²SCAN_gap_with_the_coupling_eV": 5.85, "valence_top_at": "zone-boundary point k = (0.5, 0, −0.5)", "conduction_bottom_at": "near k = (0, 0, 0.08)", "valence_spin_splitting_meV": 0, "valence_spin_splitting_coefficient_α_eV_Å": "under 0.05", "conduction_spin_splitting_meV": 3, "conduction_spin_splitting_coefficient_α_eV_Å": "under 0.05"}, "ground_state": {"method": "r²SCAN", "program": "dft", "energy_above_hull_meV_per_atom": 18, "magnetic_order": "none"}, "notes_on_the_results": {"notes": ["Without the coupling, the valence edge at Γ has three levels within 95 meV. With it, the second pair of levels there lies 68 meV lower than the first, and the third 116 meV lower. The closest fit to one threefold level has a split-off energy of 51 meV. That doesn't count as a value, since without the coupling another level lies only 48 meV beyond them, and may be among those pairs.", "Without the coupling, the conduction edge isn't a threefold level that lies clear of the other bands, so it gets no split-off energy.", "Spins at the valence edge: the band's two branches lie within 1 meV of each other. Near the zone-boundary point k = (0.5, 0, −0.5) they have no splitting that is linear in k, or one with a coefficient under 0.05 eV Å. The fit gives about 0.022, which is too small to be resolved here.", "Spins at the conduction edge: the band's two branches lie 3.5 meV apart. The edge lies 0.066 Å⁻¹ from Γ, where time reversal makes them meet, and under 1 meV lower than the band there. Near Γ they have no splitting that is linear in k, or one with a coefficient under 0.05 eV Å. The fit gives about 0.028, which is too small to be resolved here.", "The remaining notes are on the crystal's structure and ground state.", "Another structure of this formula, one built by analogy in space group P2_1/c, lies 5 meV per atom below the crystal."]}, "run_times": {"this_property": ["r²SCAN+SOC single point with band energies (18 atoms, 36 k-points, with a search for the band edges over many further k-points): 76 s on 16 vCPUs (Intel Xeon)."]}}